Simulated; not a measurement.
{"formula": "Ca3Cu2Zn2As4", "space_group": "P-3m1", "property": "point defect", "of": {"defect": "interstitial H"}, "method": {"name": "r²SCAN supercell at one k-point, searched from several starting structures in PBEsol, corrected for its size, and set against HSE06's band edges", "program": "VASP 6.6.1, with our DFT code for the band edges and the permittivity, and pydefect 0.10.1 for the correction", "known_error": "Hydrogen's levels were 0.07 eV from measured ones on average in eight semiconductors; formation energies were 0.5 eV off for Schottky and Frenkel pairs, nearly all in halides, and a like calculation of neutral oxygen vacancies was 0.8 eV off."}, "notes": ["Charges from +1 to −1 were calculated, in a supercell of 77 atoms whose images lie 11.0 Å apart. There, at one mean-value k-point, away from Γ, VASP relaxed 13 defect structures with PBEsol, and then, with r²SCAN, the best at each charge that the defect held. A relaxation stops, often at its first step in the second functional, once it is predicted to gain under 4 meV more in the first or 8 meV in the second, and that gain is counted. One that runs out of steps may have up to 50 meV left. The size correction (after Kumagai and Oba) uses a static permittivity of 17 to 21 by axis, from our DFT code's perturbation theory with r²SCAN. That functional gives this crystal a direct gap of only 0.21 eV, so the permittivity is a rough one, from a coarse k-mesh that avoids the points of high symmetry.", "H₂ is taken as no richer than at 1000 K and 1 bar, and all else is at 0 K.", "Only its likeliest places were calculated, so a lower one may have been missed. Only the nearest neighbours are listed, so longer bonds may be left out."], "caution": "The crystal's structure or ground state is in some doubt; see the notes after the results.", "values": {"host_band_gap_eV": 0.67, "stable_charges": [0, -1], "transition_levels": [{"charges": "0/-1", "above_valence_band_eV": 0.01, "below_conduction_band_eV": 0.66, "kind": "shallow acceptor"}], "formation_energy_with_fermi_level_at_valence_band_top_eV": {"+1": 1.95, "0": 1.25, "-1": 1.26}, "formation_energy_with_fermi_level_in_mid_gap_eV": 0.93, "growth_for_these_energies": {"favours_the_defect": "most", "chemical_potentials_from_elements_at_0_K_eV": {"H": -0.71}, "in_equilibrium_with": ["H₂ gas at 1000 K and 1 bar"]}}, "structure": {"cell": {"a": 4.155, "c": 14.911}, "sites": [["Ca", "1a", 0, 0, 0], ["Ca", "2c", 0, 0, 0.2661], ["Cu", "2d", "1/3", "2/3", 0.1347], ["Zn", "2d", "1/3", "2/3", 0.5616], ["As", "2d", "1/3", "2/3", 0.3876], ["As", "2d", "1/3", "2/3", 0.8669]], "relaxed_in": "r²SCAN", "starting_structure": "a calculated one from the Open Quantum Materials Database"}, "ground_state": {"method": "r²SCAN", "program": "our DFT code", "energy_above_hull_meV_per_atom": 0, "magnetic_order": "none"}, "notes_on_the_results": {"notes": ["Aligned by the mean electrostatic potential, HSE06's valence-band top lies 0.24 eV below r²SCAN's, and its conduction-band bottom 0.21 eV above r²SCAN's, whose gap is 0.21 eV with the supercell's settings. Unless it is said below, a deep level stays put while those edges move, so its depth changes by that edge's shift.", "The level (0/−1) is shallow: no deeper state of its hole was found by a search that began in PBEsol, and a hydrogen-like model with a calculated band mass of 0.25 free-electron masses binds it by under 0.01 eV. No positive state was found to be stable in the gap (though the crossing (+1/−1) lies only 0.34 eV inside the valence band).", "At a charge of −1, it has 1 Cu at 1.55 Å and 3 Ca at 2.28 Å.", "At a charge of +1 it or the atoms near it can rearrange, but the best such structure that was found misses being stable by 0.70 eV where it comes nearest: it has 1 As at 1.66 Å and 1 Cu at 2.02 Å.", "In r²SCAN the lowest state at a charge of −1 came from the proton's own structure, and lies 0.38 eV below the best from the other starting structures.", "The remaining notes are on the crystal's structure and ground state.", "In r²SCAN, a gap as narrow as this crystal's is often half the real one, or less."]}, "run_times": {"this_property": ["Our DFT code, r²SCAN single point (11 atoms, 72 k-points): 8 s on 4 vCPUs (AMD EPYC).", "Our DFT code, HSE06 single point with band energies, 3 runs (11 atoms, 98 k-points): from 69 s (bands at 1 k-point) to 2.2 min (bands at 4 k-points) on 16 vCPUs (AMD EPYC), summing to 4.7 min.", "Our DFT code, r²SCAN single point with band energies (11 atoms, 98 k-points, bands at 4 k-points): 7 s on 4 vCPUs (AMD EPYC).", "Our DFT code, r²SCAN DFPT permittivity and Born charges with their ground state (11 atoms, 54 k-points): 3.0 min on 16 vCPUs (AMD EPYC).", "Our DFT code, r²SCAN DFPT Γ-point phonons with their ground state (11 atoms, 54 k-points): 8.1 min on 16 vCPUs (AMD EPYC).", "pydefect, finite-size charge corrections, 14 runs: 2 to 3 s each on 4 vCPUs (AMD EPYC), summing to 31 s.", "Its runs, timed or not, include those on the perfect crystal, and any on an element, but not those behind its hull of competing phases."]}}